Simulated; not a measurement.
{"series": "Bi adatoms on faces of Ag", "what_changes": "the face", "about": "These values are gathered from the members' own records, and the series may have further members that aren't given here. A pair of members is compared in the methods that have both. The methods disagree on it if two put it in opposite orders, each by more than any stated margin, and it's otherwise too close to tell if one is within that margin. Signs are counted likewise. A percentage is null where the mean size is within the margin. Agreement between methods doesn't show that they're right.", "quantities": [{"quantity": "barrier for hopping, in the easiest direction, in eV", "methods_and_checks": ["Plane-wave PAW in the DFT code. Sites and paths were searched on a learned potential that was corrected to each member's first method, and were converged in every semilocal one, while any hybrid's values are single points. A barrier for hopping is the highest saddle on the lowest route that was found from the adatom's lowest site to a copy of it, less that site's energy. On flat faces, mostly of metals, r²SCAN+rVV10's barriers have a median error of 26% against 87 measurements, which misses our mark of 20%."], "members": [{"member": "Ag(100)", "r²SCAN+rVV10": 0.662, "PBEsol": 0.684, "RPBE": 0.61}, {"member": "Ag(110)", "r²SCAN+rVV10": 0.351, "PBEsol": 0.367, "RPBE": 0.313}, {"member": "Ag(111)", "r²SCAN+rVV10": 0.056, "PBEsol": 0.062, "RPBE": 0.045}], "agreement": {"margin": 0.02, "all methods": {"on_each_member's_sign": {"agree": 3, "disagree": 0}, "on_each_pair's_order": {"agree": 3, "disagree": 0}}, "PBEsol against r²SCAN+rVV10": {"on_each_member's_sign": {"agree": 3, "disagree": 0}, "on_each_pair's_order": {"agree": 3, "disagree": 0}, "mean_difference": 0.0147, "mean_absolute_difference_as_percent_of_the_mean_size": 4.1, "mean_absolute_difference_in_changes_between_members_as_percent_of_their_mean_size": 2.6}, "RPBE against r²SCAN+rVV10": {"on_each_member's_sign": {"agree": 3, "disagree": 0}, "on_each_pair's_order": {"agree": 3, "disagree": 0}, "mean_difference": -0.0337, "mean_absolute_difference_as_percent_of_the_mean_size": 9.4, "mean_absolute_difference_in_changes_between_members_as_percent_of_their_mean_size": 6.8}}}, {"quantity": "barrier for exchange with a surface atom, in eV", "methods_and_checks": ["Plane-wave PAW in the DFT code. Sites and paths were searched on a learned potential that was corrected to each member's first method, and were converged in every semilocal one, while any hybrid's values are single points. In an exchange the adatom takes a surface atom's place, and that atom becomes the adatom. On flat faces, mostly of metals, r²SCAN+rVV10's barriers have a median error of 26% against 87 measurements, which misses our mark of 20%."], "members": [{"member": "Ag(100)", "r²SCAN+rVV10": 0.757, "PBEsol": 0.78, "RPBE": 0.579}, {"member": "Ag(110)", "r²SCAN+rVV10": 0.44, "PBEsol": 0.453, "RPBE": 0.343}], "agreement": {"margin": 0.02, "all methods": {"on_each_member's_sign": {"agree": 2, "disagree": 0}, "on_each_pair's_order": {"agree": 1, "disagree": 0}}, "PBEsol against r²SCAN+rVV10": {"on_each_member's_sign": {"agree": 2, "disagree": 0}, "on_each_pair's_order": {"agree": 1, "disagree": 0}, "mean_difference": 0.018, "mean_absolute_difference_as_percent_of_the_mean_size": 3.0, "mean_absolute_difference_in_changes_between_members_as_percent_of_their_mean_size": 3.2}, "RPBE against r²SCAN+rVV10": {"on_each_member's_sign": {"agree": 2, "disagree": 0}, "on_each_pair's_order": {"agree": 1, "disagree": 0}, "mean_difference": -0.138, "mean_absolute_difference_as_percent_of_the_mean_size": 23.0, "mean_absolute_difference_in_changes_between_members_as_percent_of_their_mean_size": 25.6}}}, {"quantity": "adsorption energy, in eV", "methods_and_checks": ["Plane-wave PAW in the DFT code. Sites and paths were searched on a learned potential that was corrected to each member's first method, and were converged in every semilocal one, while any hybrid's values are single points. An adsorption energy is from the clean slab and the free atom, and is negative where the atom binds. Against 26 measured adsorption energies of metal atoms, nearly all on metals, r²SCAN+rVV10's median error is 26% (0.53 eV; always guessing the measured median gives 15%), and it binds too strongly in 21. That misses our mark of 10%."], "members": [{"member": "Ag(100)", "r²SCAN+rVV10": -2.864, "PBEsol": -3.21, "RPBE": -2.275}, {"member": "Ag(110)", "r²SCAN+rVV10": -3.268, "PBEsol": -3.612, "RPBE": -2.517}, {"member": "Ag(111)", "r²SCAN+rVV10": -2.435, "PBEsol": -2.8, "RPBE": -1.865}], "agreement": {"margin": 0.02, "all methods": {"on_each_member's_sign": {"agree": 3, "disagree": 0}, "on_each_pair's_order": {"agree": 3, "disagree": 0}}, "PBEsol against r²SCAN+rVV10": {"on_each_member's_sign": {"agree": 3, "disagree": 0}, "on_each_pair's_order": {"agree": 3, "disagree": 0}, "mean_difference": -0.352, "mean_absolute_difference_as_percent_of_the_mean_size": 12.3, "mean_absolute_difference_in_changes_between_members_as_percent_of_their_mean_size": 2.5}, "RPBE against r²SCAN+rVV10": {"on_each_member's_sign": {"agree": 3, "disagree": 0}, "on_each_pair's_order": {"agree": 3, "disagree": 0}, "mean_difference": 0.637, "mean_absolute_difference_as_percent_of_the_mean_size": 22.3, "mean_absolute_difference_in_changes_between_members_as_percent_of_their_mean_size": 21.7}}}]}